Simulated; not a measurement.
{"formula": "Ca6Pb2NH", "space_group": "Fm-3m", "property": "effective masses", "method": {"name": "r²SCAN without spin–orbit coupling or phonons, as the bare bands' conductivity masses, averaged over each edge's carriers at 300 K", "program": "The DFT code and BoltzTraP2 26.3.1", "known_error": "Without spin–orbit coupling, masses in compounds of Tl, Pb, Bi, Po or At can be far off, and in our tests on two lead chalcogenides were about four times the measured ones or more."}, "notes": ["The distance to the next band is the least at one k-point, among the states within 0.1 eV of the edge.", "Spin–orbit coupling on its heavy atoms can change the masses markedly.", "Spin–orbit coupling splits a degenerate valence top, and in our tests on nine cubic crystals made the holes' density-of-states mass 1.8 times lighter.", "The remaining notes are on the crystal's structure and ground state.", "The ground state's two gaps alone don't show whether spin–orbit coupling has inverted the bands.", "Without spin–orbit coupling, the gap in r²SCAN of a compound of Pb, Bi or Po can be far wider than the real one, as it is in PbTe and Bi₂Te₃.", "With spin–orbit coupling a gap in r²SCAN is usually too narrow, unless the bands are inverted, so it needn't be nearer the real one than the gap without."], "structure": {"cell": {"a": 9.867}, "sites": [["Ca", "24e", 0.2398, 0, 0], ["Pb", "8c", 0.25, 0.25, 0.25], ["N", "4a", 0, 0, 0], ["H", "4b", 0.5, 0.5, 0.5]], "relaxed_in": "r²SCAN", "starting_structure": "a calculated one from the Alexandria database"}, "values": {"electron_mass_mₑ": 0.23, "electron_density_of_states_mass_mₑ": 0.47, "effective_density_of_conduction_states_at_300_K_per_cm3": 8e+18, "conduction_bottom_at": "Γ", "distance_to_the_next_conduction_band_eV": 0.0, "hole_mass_mₑ": 0.3, "hole_density_of_states_mass_mₑ": 1.9, "effective_density_of_valence_states_at_300_K_per_cm3": 6.7e+19, "valence_top_at": "Γ", "distance_to_the_next_valence_band_eV": 0.0}, "ground_state": {"method": "r²SCAN", "program": "dft", "energy_above_hull_meV_per_atom": 0, "magnetic_order": "none"}, "notes_on_the_results": {"notes": ["Two bands meet at the conduction bottom, to within 5 meV.", "Three bands meet at the valence top, to within 5 meV."]}, "run_times": {"this_property": ["r²SCAN single point with band energies, 3 runs (10 atoms, 5×5×5 k-mesh): from 9 s (bands at 1 k-point) to 24 s (bands at 82 k-points) on 4 vCPUs (Intel Xeon), summing to 44 s.", "r²SCAN single point with band energies, 4 runs (10 atoms, 5×5×5 k-mesh): from 6 s (bands at 158 k-points) to 16 s (bands at 320 k-points) on 16 vCPUs, summing to 35 s.", "BoltzTraP2, band interpolation and Boltzmann transport (10 atoms, 5 bands, 473 irreducible k-points): 13 s on 4 vCPUs (AMD EPYC).", "Together these used 13 vCPU-minutes."]}}